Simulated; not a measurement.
{"formula": "SrIn2Si2O8", "space_group": "P2_1/c", "property": "spin–orbit splittings at the band edges", "method": {"name": "r²SCAN with spin–orbit coupling", "program": "dft", "known_error": "In our tests on 11 semiconductors with no atom heavier than tellurium, r²SCAN's split-off energies were typically 5% under the measured ones (in Carrier and Wei, arXiv:cond-mat/0403409), while its gaps are usually too narrow, and its spin splittings have had only one test against measurement (Sakano et al., arXiv:1205.3005)."}, "notes": ["The bands, and so the gap, were made self-consistent with spin–orbit coupling, with no atom moved.", "The crystal has an inversion, which with time reversal keeps every level twofold, so no band's spins are split.", "Coordinates of k are in the reciprocal axes of the conventional cell.", "The remaining notes are on the crystal's structure and ground state.", "The gap in r²SCAN is typically 20 to 30% too narrow, by our tests."], "structure": {"cell": {"a": 8.53, "b": 9.529, "c": 9.653, "beta": 93.48}, "sites": [["Sr", "4e", 0.251, 0.071, 0.0914], ["In", "4e", 0.0787, 0.6651, 0.0334], ["In", "4e", 0.4154, 0.0573, 0.7037], ["Si", "4e", 0.0472, 0.1051, 0.7477], ["Si", "4e", 0.4783, 0.7081, 0.0784], ["O", "4e", 0.037, 0.0157, 0.3541], ["O", "4e", 0.0647, 0.6376, 0.6256], ["O", "4e", 0.0576, 0.2373, 0.6401], ["O", "4e", 0.2176, 0.0587, 0.817], ["O", "4e", 0.3136, 0.617, 0.0516], ["O", "4e", 0.4199, 0.2115, 0.5579], ["O", "4e", 0.4461, 0.6314, 0.6236], ["O", "4e", 0.4319, 0.1136, 0.3003]], "relaxed_in": "r²SCAN", "starting_structure": "a calculated one from the Open Quantum Materials Database"}, "values": {"r²SCAN_gap_without_the_coupling_eV": 3.25, "r²SCAN_gap_with_the_coupling_eV": 3.25, "valence_top_at": "zone-boundary point k = (0.5, 0.5, 0)", "conduction_bottom_at": "Γ", "valence_spin_splitting_meV": 0, "valence_spin_splitting_coefficient_α_eV_Å": 0, "conduction_spin_splitting_meV": 0, "conduction_spin_splitting_coefficient_α_eV_Å": 0}, "ground_state": {"method": "r²SCAN", "program": "dft", "energy_above_hull_meV_per_atom": 72, "magnetic_order": "none"}, "notes_on_the_results": {"notes": ["Without the coupling, neither edge is a threefold level that lies clear of the other bands, so no split-off energy is given."]}, "run_times": {"this_property": ["r²SCAN+SOC single point with band energies (52 atoms, 16 k-points, with a search for the band edges over many further k-points): 39 s on 16 vCPUs (AMD EPYC)."]}}